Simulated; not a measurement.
{"formula": "ZnInPS", "space_group": "R3m", "property": "point defect", "of": {"defect": "P on S's site"}, "method": {"name": "DD-RSH-CAM supercell at one k-point, with the atoms held where r²SCAN left them after a search in PBEsol, and corrected for its size", "program": "VASP 6.6.1, with our DFT code for the band gap and the permittivities, and pydefect 0.10.1 for the correction"}, "notes": ["Charges from +1 to −1 were calculated, in a supercell of 48 atoms whose images lie 10.6 Å apart. There, at one mean-value k-point, away from Γ, VASP relaxed ten defect structures with PBEsol, and then, with r²SCAN, the best at each charge that the defect held. A relaxation stops, often at its first step in the second functional, once it is predicted to gain under 4 meV more in the first or 8 meV in the second, and that gain is counted. One that runs out of steps may have up to 50 meV left. The size correction (after Kumagai and Oba) uses a static permittivity of 10.3 to 11.5 by axis.", "Only the nearest neighbours are listed, so longer bonds may be left out.", "A shallow level's depth isn't the hybrid's own, since the model takes its mass and permittivity from the study in r²SCAN.", "The remaining notes are on the crystal's structure and ground state.", "The gap in r²SCAN is typically 20 to 30% too narrow, by our tests."], "caution": "Some of these results are doubtful; see the notes after them.", "values": {"host_band_gap_eV": 1.95, "stable_charges": [0, -1], "transition_levels": [{"charges": "0/-1", "above_valence_band_eV": 0.05, "below_conduction_band_eV": 1.9, "kind": "shallow acceptor"}]}, "structure": {"cell": {"a": 4.033, "c": 19.538}, "sites": [["Zn", "3a", 0, 0, 0], ["In", "3a", 0, 0, 0.4977], ["P", "3a", 0, 0, 0.1196], ["S", "3a", 0, 0, 0.6279]], "relaxed_in": "r²SCAN", "starting_structure": "a calculated one from the Alexandria database"}, "ground_state": {"method": "r²SCAN", "program": "our DFT code", "energy_above_hull_meV_per_atom": 67, "magnetic_order": "none"}, "notes_on_the_results": {"notes": ["VASP then ran DD-RSH-CAM on three of the defect's structures and on the perfect cell, with the atoms held. Those are the states that were stable in r²SCAN or might become so, and the hybrid hasn't tested any other charge. The valence-band top is the perfect cell's highest level, moved by r²SCAN's step from its k-point to the true top, and the gap of 2.0 eV is DD-RSH-CAM's by our DFT code. DD-RSH-CAM's share of exact exchange falls from 100% at short range to 14% at long range, which is the inverse of the crystal's electronic permittivity, and is half way between at 0.4 Å.", "As the Fermi level rises through the gap, the defect's charge goes from 0 to −1. (0/−1) is shallow: no deeper state of its hole was found, and a hydrogen-like model with a calculated band mass of 0.48 free-electron masses binds it by roughly 0.054 eV. No positive state was found to be stable in the gap (though +1 misses by only 0.04 eV).", "Counting from the valence-band top, the study from r²SCAN's energies, in HSE06's gap of 1.7 eV, has (0/−1) shallow, about 0.054 eV from the valence-band top by a hydrogen-like model.", "At a charge of −1, it has 3 Zn at 2.35 Å and 1 In at 2.49 Å, where S had 3 Zn at 2.45 Å and 1 In at 2.54 Å.", "In DD-RSH-CAM some of the charge is in a band at a charge of 0, so that state is left out.", "These further numbers aren't settled. A state at a charge of 0 isn't counted, since some of the charge is in a band. If it is counted, then by DD-RSH-CAM's own states, at +1, 0 and −1, (0/−1) lies 0.22 eV above the valence-band top. The energy of so spread a hole depends on the cell. At its one k-point, the perfect crystal's highest filled level lies 0.30 eV below the valence-band top, and the hole gains up to 0.24 eV by exchange with itself."], "on_the_method": {"known_error": "This sort of defect wasn't checked systematically, but donors' levels deeper than 0.1 eV were 0.4 eV from measured ones on average, and anion vacancies' 0.2 eV."}}, "run_times": {"this_property": ["Our DFT code, r²SCAN DFPT permittivity and Born charges with their ground state (4 atoms, 256 k-points, 864-point k-mesh for the density and further k-points of its own for the field's response): 45 s on 4 vCPUs (AMD EPYC).", "Our DFT code, RPA@r²SCAN dielectric matrix at one q-point with its ground state (4 atoms, 4 k-points, 824 empty bands, 150 eV screening cutoff): 15 s on 4 vCPUs (Intel Xeon).", "Our DFT code, DD-RSH-CAM single point (4 atoms, 196 k-points): 28 s on 16 vCPUs (Intel Xeon).", "Our DFT code, r²SCAN single point (4 atoms, 108 k-points): 3 s on 4 vCPUs (AMD EPYC).", "Our DFT code, HSE06 single point (4 atoms, 196 k-points): 11 s on 16 vCPUs (AMD EPYC).", "Our DFT code, r²SCAN single point with band energies (4 atoms, 196 k-points, bands at 4 k-points): 3 s on 4 vCPUs (AMD EPYC).", "Our DFT code, r²SCAN DFPT Γ-point phonons, permittivity and Born charges with their ground state (4 atoms, 256 k-points, 864-point k-mesh for the density and further k-points of its own for the field's response): 21 s on 16 vCPUs (AMD EPYC).", "pydefect, finite-size charge corrections, 11 runs: 2 to 3 s each on 4 vCPUs (AMD EPYC), summing to 30 s.", "Its runs, timed or not, include those on the perfect crystal, and the semilocal search for the defect's structures."]}}